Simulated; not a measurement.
{"formula": "Sr2Bi2O5", "space_group": "Pnma", "property": "relaxed structure and ground state", "method": {"name": "r²SCAN", "program": "dft", "spin_orbit_shift_from": {"band gap": "r²SCAN+SOC", "formation energy": "r²SCAN+SOC"}, "in_general": "The crystal is relaxed with density functional theory in a plane-wave PAW code, using r²SCAN, a meta-GGA functional, with spin. DFT starts from a learned potential's guess (PET-MAD or PET-OMat) where that lies near the starting structure, and from the starting structure too where the guess goes far. A few collinear magnetic orders are tried wherever a moment survives, and the relaxation keeps the starting symmetry unless such an order lowers it. All this is at 0 K, for perfectly ordered crystals, without zero-point energy, spin–orbit coupling, a Hubbard U or long-range dispersion forces.", "caveats": ["It has also been described in Cmcm. This is the ordered structure in its subgroup Pnma."]}, "structure": {"cell": {"a": 14.389, "b": 6.184, "c": 7.671}, "sites": [["Sr", "4c", 0.0533, 0.25, 0.1233], ["Sr", "4c", 0.0661, 0.25, 0.6267], ["Bi", "4c", 0.3089, 0.25, 0.3691], ["Bi", "4c", 0.3162, 0.25, 0.8837], ["O", "4c", 0.2582, 0.25, 0.6283], ["O", "8d", 0.0863, 0.5102, 0.3674], ["O", "8d", 0.0928, 0.511, 0.8821]], "relaxed_in": "r²SCAN", "starting_structure": "a calculated one from the Materials Project", "before_relaxation": {"space_group": "Pnma", "cell": {"a": 14.326, "b": 6.208, "c": 7.675}, "sites": [["Sr", "4c", 0.0527, 0.25, 0.123], ["Sr", "4c", 0.0654, 0.25, 0.6266], ["Bi", "4c", 0.3068, 0.25, 0.3675], ["Bi", "4c", 0.314, 0.25, 0.884], ["O", "4c", 0.2551, 0.25, 0.6278], ["O", "8d", 0.0874, 0.5091, 0.3671], ["O", "8d", 0.0938, 0.5101, 0.882]]}}, "values": {"volume_Å3_per_atom": 18.96, "density_g_per_cm3": 6.55, "formation_energy_eV_per_atom": -2.13, "cohesive_energy_eV_per_atom": 4.61, "band_gap_eV": 2.67, "least_direct_gap_eV": 2.72, "formation_energy_with_spin_orbit_eV_per_atom": -2.054, "band_gap_with_spin_orbit_eV": 2.61, "magnetic_order": "none"}, "notes_on_the_results": {"notes": ["Relaxed Sr₂Bi₂O₅: space group Pnma, 36 atoms in the primitive cell, 18.96 Å³ per atom, 6.55 g/cm³", "Neighbours: Sr1 has 6 O (2 at 2.51, 2 at 2.52 and 2 at 2.57 Å) [distorted SrO₆ trigonal prism]. Sr2 has 7 O at 2.57 to 2.76 Å. Bi1 and Bi2 have 3 O at 2.05 to 2.13 Å [BiO₃ trigonal pyramid]. O1 has 2 Bi at 2.12 and 2.13 Å (137° apart) and 1 Sr at 2.76 Å. O2 and O3 have 1 Bi at 2.05 Å and 3 Sr at 2.51 to 2.65 Å. The shortest Sr–Bi distance is 3.52 Å, Bi–Bi 3.58 Å and Sr–Sr 3.81 Å.", "Formation energy: −2.130 eV per atom, from fcc Sr (space group Fm-3m, ferromagnetic in r²SCAN, unlike the real metal; the moments lower it by about 8 meV per atom), rhombohedral Bi (space group R-3m) and O₂ molecules.", "Magnetism: no moments survive from a start with parallel spins.", "Band gap (r²SCAN): 2.67 eV, indirect, from Γ to a point near k = (0, 0.27, 0). At their nearest, the two edges' k-points lie 0.28 Å⁻¹ apart. The least direct gap is 2.72 eV, at a point near k = (0, 0.2, 0). Here k is in the reciprocal axes of the conventional cell.", "Band gap in r²SCAN, with spin–orbit coupling: 2.61 eV, against 2.67 eV without it. With it the least direct gap is 2.66 eV.", "In r²SCAN the coupling raises the formation energy by 0.076 eV per atom, to −2.054."]}, "run_times": {"this_calculation": ["The learned potential PET-MAD, first guess at the structure, which DFT may not use (36 atoms): 17 s on 4 vCPUs (Intel Xeon).", "r²SCAN single point, 2 runs (36 atoms): 14 s (60 k-points) and 16 s (18 k-points, spin-polarised) on 16 vCPUs (AMD EPYC).", "r²SCAN single point (36 atoms, 12 k-points): 20 s on 4 vCPUs (AMD EPYC).", "r²SCAN relaxation (36 atoms, 18 k-points, 5 steps): 14 s on 16 vCPUs (AMD EPYC).", "r²SCAN single point with band energies, 3 runs (36 atoms, 18 k-points): from 8 s (bands at 7 k-points) to 15 s (bands at 36 k-points) on 16 vCPUs (AMD EPYC), summing to 36 s.", "r²SCAN+SOC single point with band energies (36 atoms, 12 k-points, bands at 13 k-points): 40 s on 16 vCPUs (Intel Xeon).", "Together these used 34 vCPU-minutes."]}}